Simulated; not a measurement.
{"formula": "ZnScInO4", "space_group": "Imma", "property": "band gap under pressure", "method": {"name": "r²SCAN, from cells of slightly less and more volume with the shape and atoms relaxed, at 0 K", "program": "dft", "known_error": "In our tests of r²SCAN on nine mostly stiff crystals without moments, the gap's dE/d ln V was on average 1.0 eV from the measured one and its dE/dP 7 meV per GPa, though a soft crystal's error per GPa can be many times that."}, "notes": ["The remaining notes are on the crystal's structure and ground state.", "The gap in r²SCAN is typically 20 to 30% too narrow, by our tests."], "structure": {"cell": {"a": 6.23, "b": 6.253, "c": 8.833}, "sites": [["Zn", "4e", 0, 0.25, 0.6262], ["Sc", "4c", 0.25, 0.25, 0.25], ["In", "4a", 0, 0, 0], ["O", "8h", 0, 0.0201, 0.2472], ["O", "8i", 0.2401, 0.25, 0.0095]], "relaxed_in": "r²SCAN", "starting_structure": "a calculated one from the Alexandria database"}, "values": {"gap_slope_with_pressure_meV_per_GPa": 32.2, "gap_slope_with_log_volume_eV": -5.16, "least_direct_gap_slope_with_log_volume_eV": -4.72, "hydrostatic_bulk_modulus_GPa": 160}, "ground_state": {"method": "r²SCAN", "program": "dft", "energy_above_hull_meV_per_atom": 57, "band_gap_eV": 3.01, "magnetic_order": "none"}, "notes_on_the_results": {"notes": ["With 2% less and more volume (steps of 0.02 in ln V), and the shape and atoms relaxed, the pressure changes by +3.35 and −3.06 GPa, which is a bulk modulus of 160 GPa. Each 1% of volume changes a by 0.33%, b by 0.32% and c by 0.35%.", "The r²SCAN gap changes by +103 meV when squeezed and by −103 meV when stretched, so dE/d ln V is −5.16 eV and dE/dP is 32.2 meV per GPa.", "The least direct gap changes by +94 meV when squeezed and by −95 meV when stretched, so its dE/d ln V is −4.72 eV and its dE/dP is 29.5 meV per GPa."]}, "run_times": {"this_property": ["r²SCAN relaxation in a fixed cell, 6 runs (14 atoms, 6×6×6 k-mesh): from 7 s to 16 s (both of those: 4 steps) on 16 vCPUs, summing to 74 s.", "r²SCAN single point with band energies, 3 runs (14 atoms, 4×4×4 k-mesh, bands at 57 k-points): 15 to 28 s each on 4 vCPUs (Intel Xeon), summing to 59 s.", "Together these used 24 vCPU-minutes."]}}